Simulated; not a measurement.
{"property": "core-level binding energies and their shifts (XPS)", "surface": "bare In₀.₅Ga₀.₅As(110)", "species": "The face's own top atoms, with nothing added.", "structure_from": "r²SCAN+rVV10 in our DFT code relaxed it.", "series": ["Core levels of the bare (110) faces of zinc-blende semiconductors, changing the compound"], "slab": "The slab was cut from the bulk crystal, with 5 atomic layers and a bare, relaxed back. The lowest 2 are held. Here its cell has 30 As, 15 In and 15 Ga in all, on 1.46 nm². The alloy is modelled as ordered, with alternate cube planes of In and Ga, so that the two alternate along the face's chains.", "definition": "A binding energy is the energy that takes one electron out of that atom's core shell, with the other electrons relaxed and the nuclei held, as in the main line of an X-ray photoelectron spectrum (XPS). It counts from the clean face's vacuum level, with the substrate's own lines held where they are on the clean face, as spectra are aligned in practice. A measured spectrum counts from the sample's Fermi level, and so lies several eV lower, so it's the distances between the lines here, the substrate's included, that compare with one. A shift is this line less the other, so that a positive one is a higher binding energy. Its initial-state part is the change in the depth of the shell's Kohn–Sham level without a hole, and its final-state part is the rest, which is negative where the hole is better screened. Satellites, multiplets and vibrations are left out.", "method": "Plane-wave PAW DFT in VASP 6.6.1, in r²SCAN, HSE06 and PBEsol, all on that one structure, with a cutoff of 450 eV, real-space projectors, Gaussian smearing of 0.05 eV, a shifted 2×2 mesh, and the Coulomb kernel cut off across the vacuum. The PAW files are As_GW, In_d and Ga_d. Each energy is the difference of two self-consistent total energies, with and without the hole (ΔSCF). The hole is spherical and has no spin, and the rest of the core is frozen. The runs have no spin. The electron leaves the slab. Our own classical correction turns the thin slab, with a hole in every cell, into a thick solid with one hole. It treats the hole as a charge in a layered dielectric (after Komsa and Pasquarello, Phys. Rev. Lett. 110, 095505, 2013), whose permittivity is the slab's own answer to a field in r²SCAN. With a hole the bands' fillings are held, with few or no empty bands, so VASP's warnings of too few bands and of their order are expected. The energy is minimised until a step gains under 3 meV, or for at most 16 steps (twice, if those still gain over 30), in PBEsol from the ground state's orbitals, and then in each other functional from the last one's. That aims at the state which grows out of the ground state, though where the hole pulls an empty level down, electrons can drift into it. HSE06 took one point of that mesh, plus r²SCAN's change from there to the whole mesh. Charges are Bader's, from critic2, and count the hole's own. They're only a rough guide to a shift, since a hole makes its atom's basin swell, and the border between two atoms of one element moves easily. A bond here is a distance within about 0.4 Å of the sum of two covalent radii.", "scale": "The calculation gives only differences, so each functional is made to match one measured line of each element, which no shift depends on: As 3d5/2 at 41.7 eV from the Fermi level in arsenic (as given by the X-Ray Data Booklet), with HSE06 made to match r²SCAN on AsH3 gas instead; In 3d5/2 at 443.9 eV from the Fermi level in indium (as given by the X-Ray Data Booklet), with HSE06 made to match r²SCAN on InMe3 gas instead; Ga 2p3/2 at 1116.4 eV from the Fermi level in gallium (as given by the X-Ray Data Booklet), with HSE06 made to match r²SCAN on GaMe3 gas instead. ", "known_errors": "Our lab check was on bare and ended faces of Si, Ge, diamond and SiC, small organic molecules on Si and Ge, and bare III–V faces. r²SCAN missed 31 measured shifts between two lines of one element in one sample by 0.12 eV on average, or 25% of their mean size (HSE06 by 0.12 eV and PBEsol by 0.14 eV), and by 0.6 at most, and had the right sign in 24 of the 25 of 0.2 eV or more. It missed 6 distances between lines of unlike elements by 0.17 eV on average, or 0.06% (HSE06 by 0.16 eV and PBEsol by 0.24 eV), and by 0.3 at most. In a change of those from one species or surface to another it missed by 0.23 eV, or 25% of the changes' mean size. That met our own marks. It had no case like this one, with such a species on this sort of substrate, so these values' errors may be larger. The scale of As, In and Ga is set in a metallic crystal, and carries over to other materials less well. On such scales r²SCAN's binding energies of gases were off from measurements by -0.1 to +0.1 eV for Sn, -1.2 to -0.3 eV for Ti, -1.1 to -0.3 eV for Cr, +0.3 to +0.4 eV for Fe and +0.2 to +0.9 eV for Co (at most 0.3%), and no other element was tested. A distance between such a line and another element's has that error too, and shifts between like compounds should be surer. On the molecules by which we chose the PAW files, r²SCAN's shifts differed on average from those of all-electron PySCF, whose whole core relaxes, by 0.07 eV for As (3%; 3 molecules; 0.03 eV in the final-state part alone), 0.04 eV for In (2%; 3 molecules; 0.08 eV in the final-state part alone) and 0.04 eV for Ga (2%; 4 molecules; 0.29 eV in the final-state part alone). In tests on a few insulators and semiconductors, a line moved by 0.03 eV on average and 0.16 at most with the holes twice as far apart, at the same coverage (21 holes, in PBEsol); by 0.03 eV on average and 0.10 at most with a thicker slab (9 holes, in PBEsol); by 0.01 eV on average and 0.08 at most with a finer k-mesh (15 holes, in PBEsol); by 0.03 eV on average and 0.13 at most with a cutoff of 600 eV and exact projectors (9 holes, in r²SCAN). Between our thin slabs of one compound, the distance of the substrate's own lines from each other varies by up to about 0.4 eV (0.7 in SrTiO₃). A line also depends on its structure: bonds 0.02 Å shorter moved one molecule's Hf 4f by 0.22 eV.", "substrate": {"about": "Its own lines are of a hole on one atom near the clean slab's middle, which is only 4 Å under its outermost atoms, moved by their initial-state shifts to the mean of that element's atoms there.", "binding_energy_eV": {"In 3d5/2": {"r²SCAN": 449.01, "HSE06": 448.97, "PBEsol": 448.91}, "Ga 2p3/2": {"r²SCAN": 1121.79, "HSE06": 1121.81, "PBEsol": 1121.62}, "As 3d5/2": {"r²SCAN": 45.48, "HSE06": 45.52, "PBEsol": 45.56}}, "electronic_permittivity_in_the_slab's_middle_in_r²SCAN": 12.1}, "lines": [{"line": "As 3d5/2", "atom": "As1", "which_is": "As bonded to Ga and 2 In", "atoms_like_it_with_itself": 3, "bond_lengths_ang": {"Ga": [2.42], "In": [2.6, 2.65]}, "height_over_the_clean_face's_outermost_heavy_atom_ang": 0.0, "binding_energy_eV": {"r²SCAN": 45.3, "HSE06": 45.34, "PBEsol": 45.4}, "shifts": [{"from": "the substrate's own line", "eV": {"r²SCAN": -0.18, "HSE06": -0.18, "PBEsol": -0.16}, "initial-state_part_in_r²SCAN_eV": -0.22, "final-state_part_in_r²SCAN_eV": 0.04}], "in_r²SCAN": {"bader_charge_without_and_with_the_hole_e": [-0.64, -0.69], "correction_for_the_hole's_images_already_included_eV": 1.89}}, {"line": "In 3d5/2", "atom": "In2", "which_is": "In bonded to 3 As", "atoms_like_it_with_itself": 3, "bond_lengths_ang": {"As": [2.59, 2.6, 2.6]}, "height_over_the_clean_face's_outermost_heavy_atom_ang": -0.7, "binding_energy_eV": {"r²SCAN": 449.34, "HSE06": 449.34, "PBEsol": 449.22}, "shifts": [{"from": "the substrate's own line", "eV": {"r²SCAN": 0.33, "HSE06": 0.37, "PBEsol": 0.31}, "initial-state_part_in_r²SCAN_eV": 0.23, "final-state_part_in_r²SCAN_eV": 0.1}], "in_r²SCAN": {"bader_charge_without_and_with_the_hole_e": [0.72, 0.78], "correction_for_the_hole's_images_already_included_eV": 1.88}}, {"line": "Ga 2p3/2", "atom": "Ga3", "which_is": "Ga bonded to 3 As", "atoms_like_it_with_itself": 3, "bond_lengths_ang": {"As": [2.42, 2.43, 2.43]}, "height_over_the_clean_face's_outermost_heavy_atom_ang": -0.8, "binding_energy_eV": {"r²SCAN": 1121.99, "HSE06": 1122.06, "PBEsol": 1121.81}, "shifts": [{"from": "the substrate's own line", "eV": {"r²SCAN": 0.2, "HSE06": 0.24, "PBEsol": 0.19}, "initial-state_part_in_r²SCAN_eV": 0.12, "final-state_part_in_r²SCAN_eV": 0.08}], "in_r²SCAN": {"bader_charge_without_and_with_the_hole_e": [0.64, 0.53], "correction_for_the_hole's_images_already_included_eV": 1.89}}, {"line": "As 3d5/2", "atom": "As4", "which_is": "As bonded to 2 Ga and In", "atoms_like_it_with_itself": 3, "bond_lengths_ang": {"Ga": [2.43, 2.47], "In": [2.6]}, "height_over_the_clean_face's_outermost_heavy_atom_ang": -0.2, "binding_energy_eV": {"r²SCAN": 45.3, "HSE06": 45.33, "PBEsol": 45.4}, "shifts": [{"from": "the substrate's own line", "eV": {"r²SCAN": -0.18, "HSE06": -0.19, "PBEsol": -0.17}, "initial-state_part_in_r²SCAN_eV": -0.26, "final-state_part_in_r²SCAN_eV": 0.08}], "in_r²SCAN": {"bader_charge_without_and_with_the_hole_e": [-0.63, -0.69], "correction_for_the_hole's_images_already_included_eV": 1.89}}], "agreement_of_the_functionals": {"shifts_whose_sign_they_agree_on": 4, "shifts_whose_sign_they_disagree_on": 0, "their_mean_span": "0.04 eV, or 17% of the shifts' mean size"}, "structure": {"about": "In Å, with z along the outward normal. The atoms with lines are numbered, and the slab's nearest atoms follow.", "cell_ang": [[10.16, 0.0, 0.0], [-0.061, 14.347, 0.0], [0.0, 0.0, 19.0]], "atoms": ["As1 0.00 0.00 0.00", "In2 4.32 -4.40 -0.73", "Ga3 0.99 -2.05 -0.83", "As4 -3.46 2.73 -0.18", "As -0.07 -3.63 -2.34", "As 3.33 -2.05 -0.18", "Ga -5.81 2.73 -0.83", "Ga -2.70 3.59 -2.38", "As 3.19 -5.92 -2.49", "In -2.47 0.39 -0.72", "As 6.79 -4.78 0.00", "In 0.67 1.19 -2.28", "Ga 4.09 -1.20 -2.38", "In -2.69 -3.59 -2.27"]}, "run_times": ["the ground state of a slab in VASP, in PBEsol and then r²SCAN, with its answer to a field (60 atoms): 999 s on 16 vCPUs (AMD EPYC).", "the ground state of a slab in VASP, in PBEsol and then r²SCAN and then HSE06 (60 atoms): 1,965 s on 16 vCPUs (AMD EPYC).", "a core hole of a slab in VASP, in PBEsol and then r²SCAN, 7 runs (60 atoms): 259 to 452 s each on 16 vCPUs (AMD EPYC, Intel Xeon).", "a core hole of a slab in VASP, in PBEsol and then r²SCAN and then HSE06, 7 runs (60 atoms): 1,161 to 1,720 s each on 16 vCPUs (AMD EPYC, Intel Xeon)."]}